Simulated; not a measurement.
{"formula": "Zr8Ni21", "space_group": "P-1", "property": "Bader charges", "method": {"name": "r²SCAN, with Bader's analysis of the density", "program": "our DFT code", "known_error": "In our tests on over 100 crystals, our DFT code's and VASP's mean charges of an element differed by 0.01 e in the median, and by about 0.3 e at most, in perchlorates, where our DFT code's match a calculation with all the electrons."}, "notes": ["Sites are numbered by element in the order of the structure's list, and are given only where an element's atoms differ by 0.05 e or more.", "A Bader charge is not an oxidation state: in a salt it's usually smaller, and in an alloy it also counts how the atoms share the space.", "Our own script averages the atoms' charges, and gives any maximum of the density on a bond between two like atoms of a non-metal or metalloid to those atoms.", "Electrons between the atoms, as in an electride, count as an atom's unless the density has a maximum there."], "values": {"mean_charges_e": {"Zr": 1.58, "Ni": -0.6}, "charges_of_unlike_sites_e": {"Zr1": 1.59, "Zr2": 1.51, "Zr3": 1.6, "Zr4": 1.61, "Ni1": -0.47, "Ni2": -0.62, "Ni3": -0.56, "Ni4": -0.52, "Ni5": -0.69, "Ni6": -0.8, "Ni7": -0.52, "Ni8": -0.56, "Ni9": -0.54, "Ni10": -0.62, "Ni11": -0.66}, "mean_basin_volumes_Å3": {"Zr": 12.8, "Ni": 13.4}}, "structure": {"cell": {"a": 6.401, "b": 8.022, "c": 8.492, "alpha": 75.36, "beta": 68.03, "gamma": 75.18}, "sites": [["Zr", "2i", 0.0694, 0.9052, 0.3145], ["Zr", "2i", 0.2459, 0.5575, 0.608], ["Zr", "2i", 0.2503, 0.4363, 0.034], ["Zr", "2i", 0.4342, 0.9626, 0.7514], ["Ni", "1a", 0, 0, 0], ["Ni", "2i", 0.0972, 0.7597, 0.8479], ["Ni", "2i", 0.0983, 0.2789, 0.8471], ["Ni", "2i", 0.1202, 0.5555, 0.3478], ["Ni", "2i", 0.1359, 0.2137, 0.3431], ["Ni", "2i", 0.2871, 0.8811, 0.5314], ["Ni", "2i", 0.3024, 0.2447, 0.5425], ["Ni", "2i", 0.3166, 0.0989, 0.0352], ["Ni", "2i", 0.3163, 0.7453, 0.0471], ["Ni", "2i", 0.4849, 0.3815, 0.2467], ["Ni", "2i", 0.4851, 0.708, 0.2734]], "relaxed_in": "r²SCAN", "starting_structure": "a calculated one from the Materials Project"}, "ground_state": {"method": "r²SCAN", "program": "our DFT code", "energy_above_hull_meV_per_atom": 31, "magnetic_order": "none"}, "run_times": {"this_property": ["Our DFT code, r²SCAN single point with Bader charges (29 atoms, 240 k-points): 2.6 min on 16 vCPUs (AMD EPYC)."]}}